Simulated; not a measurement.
{"formula": "Sr6Bi3P", "space_group": "P2_1/c", "property": "effective masses", "method": {"name": "r²SCAN+rVV10 without spin–orbit coupling or phonons, as the bare bands' conductivity masses, averaged over each edge's carriers at 300 K", "program": "The DFT code and BoltzTraP2 26.3.1", "known_error": "Without spin–orbit coupling, masses in compounds of Tl, Pb, Bi, Po or At can be far off, and in our tests on two lead chalcogenides were about four times the measured ones or more."}, "notes": ["A carrier's mass is the harmonic mean over directions.", "The distance to the next band is the least at one k-point, among the states within 0.1 eV of the edge.", "Spin–orbit coupling on its heavy atoms can change the masses markedly.", "The remaining notes are on the crystal's structure and ground state.", "The ground state's two gaps alone don't show whether spin–orbit coupling has inverted the bands.", "Without spin–orbit coupling, the gap in r²SCAN+rVV10 of a compound of Pb, Bi or Po can be far wider than the real one, as it is in PbTe and Bi₂Te₃.", "With spin–orbit coupling a gap in r²SCAN+rVV10 is usually too narrow, unless the bands are inverted, so it needn't be nearer the real one than the gap without."], "caution": "Some of these results are doubtful; see the notes after them.", "values": {"electron_mass_mₑ": 0.15, "electron_masses_by_direction_mₑ": {"along c": 0.14, "along b": 0.14, "normal to the bc plane": 0.16}, "electron_density_of_states_mass_mₑ": 0.14, "effective_density_of_conduction_states_at_300_K_per_cm3": 1.3e+18, "conduction_bottom_at": "Γ", "distance_to_the_next_conduction_band_eV": 0.5, "hole_mass_mₑ": 1.8, "hole_masses_by_direction_mₑ": {"at 7° from c": 0.94, "along b": 2.6, "at 7° from the normal to the bc plane": 4.2}, "hole_density_of_states_mass_mₑ": 2.0, "effective_density_of_valence_states_at_300_K_per_cm3": 6.9e+19, "valence_top_at": "Γ", "distance_to_the_next_valence_band_eV": 0.0}, "structure": {"cell": {"a": 8.052, "b": 8.641, "c": 13.958, "beta": 124.85}, "sites": [["Sr", "4e", 0.1342, 0.1791, 0.4374], ["Sr", "4e", 0.2561, 0.7014, 0.4299], ["Sr", "4e", 0.3984, 0.0655, 0.2611], ["Bi", "2a", 0, 0, 0], ["Bi", "4e", 0.2228, 0.078, 0.7478], ["P", "2d", 0.5, 0, 0.5]], "relaxed_in": "r²SCAN+rVV10", "starting_structure": "a calculated one from the Alexandria database"}, "ground_state": {"method": "r²SCAN+rVV10", "program": "dft", "energy_above_hull_meV_per_atom": 54, "magnetic_order": "none"}, "notes_on_the_results": {"notes": ["Spin–orbit coupling may invert these bands, which would make these masses false."]}, "run_times": {"this_property": ["r²SCAN+rVV10 single point with band energies, 6 runs (20 atoms, 36 k-points): from 16 s (bands at 25 k-points) to 71 s (bands at 320 k-points) on 16 vCPUs (AMD EPYC), summing to 4.6 min.", "BoltzTraP2, band interpolation and Boltzmann transport (20 atoms, 7 bands, 575 irreducible k-points): 9 s on 4 vCPUs (AMD EPYC).", "Together these used 74 vCPU-minutes."]}}